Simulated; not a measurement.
{"formula": "K2AuPuO6", "space_group": "I4/mmm", "property": "band gap", "method": {"name": "HSE06, without phonons or spin–orbit coupling", "program": "dft", "known_error": "We have no test on such magnets, and in our tests on four magnetic dioxides of actinides HSE06 missed the measured gap by 0.3 eV on average."}, "notes": ["Whether the gap is direct is judged in the zone of the magnetic cell, which is twice as large as the crystal's primitive cell and folds its bands.", "Spin–orbit coupling, which is left out, splits a partly filled f shell, and may change this gap markedly.", "The remaining notes are on the crystal's structure and ground state.", "A partly filled 5f shell has several states in r²SCAN, and a calculation can end in one that is up to 0.1 eV per atom above the lowest, with another gap and another ranking of the magnetic orders.", "r²SCAN puts the filled 5f levels of plutonium too high and the empty ones too low, so the real gap may be much wider than r²SCAN's, as it was by 1.5 to 2 eV in our tests of three dioxides.", "r²SCAN can choose the wrong magnetic order, or give one to a crystal that really has none."], "caution": "The crystal's structure or ground state is in some doubt; see the notes after the results.", "values": {"band_gap_eV": 1.88, "gap_type": "indirect", "least_direct_gap_eV": 1.92, "band_gap_with_spin_orbit_eV": null}, "structure": {"cell": {"a": 5.725, "c": 9.447}, "sites": [["K", "4d", 0, 0.5, 0.25], ["Au", "2a", 0, 0, 0], ["Pu", "2b", 0, 0, 0.5], ["O", "4e", 0, 0, 0.3061], ["O", "8h", 0.2431, 0.2431, 0]], "relaxed_in": "r²SCAN", "starting_structure": "a calculated one from the Alexandria database"}, "ground_state": {"method": "r²SCAN", "program": "dft", "energy_above_hull_meV_per_atom": 41, "band_gap_eV": 0.95, "band_gap_with_spin_orbit_eV": 0.78, "magnetic_order": "antiferromagnetic"}, "notes_on_the_results": {"notes": ["HSE06 with spin–orbit coupling isn't set up here for magnets. The change that the coupling makes in r²SCAN would leave a gap of 1.71 eV, but what it does to this partly filled shell there needn't hold in HSE06.", "The remaining notes are on the crystal's structure and ground state.", "The ground state's moments on plutonium are the spins alone, without the orbital moments that spin–orbit coupling brings. The real moments on plutonium, and their order, may be quite different, or they may vanish."]}, "run_times": {"this_property": ["HSE06 single point with band energies (20 atoms, 24 k-points, bands at 8 k-points, spin-polarised): 5.5 min on 16 vCPUs (Intel Xeon).", "PBEsol+U single point, 6 runs (20 atoms, 15 k-points, spin-polarised): 32 to 56 s each on 4 vCPUs (Intel Xeon), summing to 4.8 min.", "PBEsol+U search for the lowest filling of the orbitals (20 atoms, 15 k-points, spin-polarised, light settings): 4.2 min on 4 vCPUs (Intel Xeon).", "HSE06 single point (20 atoms, 24 k-points, spin-polarised): 6.2 min on 16 vCPUs (Intel Xeon).", "Together these used 3.7 vCPU-hours."]}}